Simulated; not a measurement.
{"material": "amorphous Al₀.₈Mg₀.₂O₁.₄ on Ge", "family": "amorphous insulators on silicon, germanium and other cubic channels", "design": {"channel": "Ge", "host": "Al", "guest": "Mg", "share": 0.2, "nitrogen": 0}, "what": "one cell of amorphous Al₀.₈Mg₀.₂O₁.₄", "formula": "Al40Mg10O70", "method": "Quenched from the melt with the learned potential PET-MAD, which also gave the vibrations, and relaxed with its cell in r²SCAN (our DFT code). The gap with vibrations is from one snapshot, so its difference from the gap at rest is noisy. A gap is at Γ. It passes over one filled level for every 20 anions, and up to as many empty ones that are spread over fewer than ten atoms. Our DFT code is version 0.2.0, and VASP is version 6.6.1, in our patched build r10. PET-MAD gives forces in two ways, as the gradient of its energy and by a quicker direct prediction, which needn't agree with it. This cell was quenched with the gradient, and the glasses in the method's own check against measurements with the direct forces. The optical permittivity is from r²SCAN in VASP.", "check_against_measurements": {"summary": "This method failed its check, against internal photoemission from one group on 12 channels and photoemission from seven groups on silicon. Between channels, a change in the insulator's conduction edge over the channel's valence edge was 0.68 eV off (root mean square), where 0.5 was allowed and predicting no change gives 0.70. A change of insulator was 0.69 eV off for electrons, against 0.64, and 0.87 for holes, against 0.92. Without silica, both were about twice as far off as predicting no change. Against internal photoemission, the conduction edges of insulators other than silica lay 0.5 eV too low on silicon, on average, and 0.5 eV too high on germanium. Barriers for holes were 0.7 eV too high on average, and Al₂O₃'s and HfO₂'s on silicon 0.9 to 2.3 eV too high. Nine of the alloy channels weren't compared, SiGe among them. The channel's gap, which the barrier for electrons subtracts, is unchecked, as are the density, the permittivity and the bonds.", "properties": {}}, "caveats": ["By our own rule, a cell is partly crystallised if its cations' strongest Bragg peak is over half a perfect crystal's. Glassy ones have 0.15 to 0.4 of it, and some lie between.", "The hybrid's gaps of these glasses can miss those of real films by about 2 eV either way. Silica's is 9.9 eV against a measured 8.9 (Afanas'ev and Stesmans, 2000)."], "quench_ps": 14.4, "partly_crystallised": false, "density_g_cm3": 2.832, "optical_permittivity_zz": 2.637, "gap_ev": {"r2scan": 4.117, "hse06": 5.198, "dielectric_dependent_pbe0": 7.226, "dielectric_dependent_pbe0_with_vibrations": 7.044}, "cations": {"Al": {"anions_around": 4.25, "median_bond_angstrom": 1.789}, "Mg": {"anions_around": 4.7, "median_bond_angstrom": 2.029}}, "largest_force_left_ev_angstrom": 0.025, "structure_from_learned_potential": {"lattice_angstrom": [[11.261, 0.0, 0.0], [0.0, 11.261, 0.0], [0.0, 0.0, 11.261]], "sites_fractional": [["O", 0.6719, 0.1141, 0.9418], ["Al", 0.3616, 0.7743, 0.4734], ["O", 0.1241, 0.183, 0.9969], ["O", 0.183, 0.6105, 0.9871], ["Al", 0.8534, 0.4761, 0.096], ["O", 0.7285, 0.4689, 0.8168], ["Al", 0.2097, 0.2894, 0.0728], ["Mg", 0.4871, 0.7587, 0.9347], ["O", 0.7945, 0.3443, 0.1636], ["Al", 0.0487, 0.3595, 0.4785], ["O", 0.5566, 0.4785, 0.2173], ["O", 0.6446, 0.8693, 0.6806], ["O", 0.3774, 0.4392, 0.4108], ["Mg", 0.4411, 0.0529, 0.4768], ["O", 0.3868, 0.1988, 0.4116], ["O", 0.9492, 0.443, 0.9712], ["O", 0.8796, 0.7289, 0.0122], ["O", 0.5634, 0.7148, 0.0932], ["Al", 0.8604, 0.8721, 0.9615], ["Al", 0.6661, 0.5518, 0.6898], ["O", 0.0094, 0.1812, 0.2184], ["O", 0.8572, 0.1005, 0.3694], ["O", 0.683, 0.9956, 0.1831], ["O", 0.4403, 0.9017, 0.822], ["O", 0.8732, 0.303, 0.7591], ["Al", 0.0574, 0.4737, 0.2622], ["Al", 0.3177, 0.5371, 0.9112], ["Mg", 0.2584, 0.8345, 0.8515], ["Al", 0.9283, 0.8259, 0.4738], ["Al", 0.1012, 0.4785, 0.0041], ["O", 0.4741, 0.0023, 0.0363], ["Al", 0.4044, 0.0342, 0.9018], ["O", 0.2245, 0.8354, 0.4275], ["Al", 0.1339, 0.8951, 0.3106], ["Al", 0.7274, 0.1554, 0.4483], ["O", 0.9751, 0.8655, 0.3295], ["O", 0.1704, 0.4047, 0.5655], ["Al", 0.7334, 0.7729, 0.7644], ["O", 0.5896, 0.8177, 0.3453], ["Al", 0.7839, 0.4422, 0.4545], ["O", 0.6129, 0.3602, 0.9962], ["O", 0.3338, 0.6002, 0.1781], ["O", 0.3123, 0.483, 0.7601], ["Al", 0.9815, 0.0798, 0.4716], ["O", 0.9237, 0.4701, 0.5278], ["Al", 0.2369, 0.705, 0.1044], ["O", 0.4315, 0.0144, 0.2776], ["Al", 0.99, 0.2162, 0.7057], ["O", 0.8678, 0.8634, 0.802], ["Al", 0.7236, 0.7208, 0.0712], ["Al", 0.4853, 0.5848, 0.1333], ["O", 0.7019, 0.425, 0.5913], ["O", 0.4149, 0.6608, 0.3868], ["O", 1.0, 0.7138, 0.5512], ["O", 0.3501, 0.2846, 0.6313], ["Al", 0.2995, 0.3183, 0.4706], ["Al", 0.2325, 0.366, 0.699], ["O", 0.3594, 0.6803, 0.8349], ["O", 0.5521, 0.2259, 0.201], ["O", 0.3059, 0.6985, 0.5994], ["O", 0.7859, 0.7552, 0.2153], ["O", 0.1341, 0.2609, 0.7637], ["Al", 0.5786, 0.9619, 0.2899], ["Mg", 0.1554, 0.7716, 0.5871], ["O", 0.7855, 0.6549, 0.6662], ["O", 0.5958, 0.2811, 0.7564], ["O", 0.7526, 0.2996, 0.3852], ["Mg", 0.5254, 0.5318, 0.4414], ["Mg", 0.3382, 0.9527, 0.1377], ["O", 0.4362, 0.1844, 0.8682], ["Al", 0.1465, 0.1301, 0.8553], ["Al", 0.1536, 0.1539, 0.2907], ["Al", 0.627, 0.514, 0.9352], ["O", 0.9858, 0.536, 0.7545], ["O", 0.9962, 0.2174, 0.5505], ["O", 0.2519, 0.0212, 0.8767], ["O", 0.6189, 0.0429, 0.4247], ["Mg", 0.9622, 0.7323, 0.1731], ["O", 0.1658, 0.2799, 0.3885], ["O", 0.6309, 0.6671, 0.8398], ["Al", 0.9315, 0.5951, 0.6242], ["Al", 0.5014, 0.9276, 0.6844], ["O", 0.7015, 0.5677, 0.399], ["Al", 0.9914, 0.9275, 0.7231], ["Al", 0.6336, 0.0007, 0.0351], ["O", 0.1238, 0.8507, 0.7375], ["O", 0.1561, 0.5464, 0.3492], ["O", 0.2371, 0.397, 0.9574], ["Mg", 0.641, 0.8796, 0.5064], ["O", 0.2841, 0.2126, 0.1865], ["O", 0.1131, 0.0451, 0.4015], ["O", 0.7816, 0.7982, 0.4587], ["O", 0.9629, 0.3769, 0.3415], ["O", 0.9542, 0.9545, 0.568], ["O", 0.9542, 0.5579, 0.1817], ["O", 0.751, 0.1694, 0.5971], ["O", 0.4553, 0.8832, 0.538], ["Al", 0.461, 0.2136, 0.7114], ["Al", 0.4216, 0.179, 0.2609], ["Al", 0.7313, 0.2959, 0.6798], ["Al", 0.384, 0.61, 0.6951], ["O", 0.7292, 0.5575, 0.0483], ["O", 0.4668, 0.536, 0.9778], ["O", 0.4781, 0.0764, 0.6484], ["O", 0.0145, 0.0758, 0.7783], ["O", 0.7001, 0.8652, 0.9768], ["O", 0.9203, 0.9619, 0.0712], ["O", 0.1803, 0.0059, 0.1995], ["Al", 0.6268, 0.3519, 0.1581], ["Al", 0.5877, 0.2347, 0.9096], ["O", 0.5223, 0.5751, 0.6301], ["O", 0.3162, 0.8146, 0.0287], ["Al", 0.7104, 0.7165, 0.3451], ["Al", 0.3078, 0.5575, 0.334], ["Al", 0.8871, 0.4466, 0.8269], ["Al", 0.8798, 0.2584, 0.2763], ["Mg", 0.048, 0.0665, 0.0964], ["Mg", 0.8435, 0.951, 0.235], ["O", 0.1201, 0.4004, 0.1403], ["O", 0.1338, 0.7713, 0.1961]]}, "structure_after_r2scan": {"lattice_angstrom": [[10.961, 0.067, -0.195], [0.067, 11.271, 0.085], [-0.195, 0.085, 11.597]], "sites_fractional": [["O", 0.6783, 0.1148, 0.9532], ["Al", 0.3564, 0.772, 0.4794], ["O", 0.1297, 0.1856, 0.9904], ["O", 0.1789, 0.6159, 0.9948], ["Al", 0.8548, 0.4705, 0.088], ["O", 0.728, 0.4668, 0.8177], ["Al", 0.2168, 0.2894, 0.0683], ["Mg", 0.4939, 0.76, 0.9314], ["O", 0.7933, 0.3448, 0.1613], ["Al", 0.0456, 0.3606, 0.4752], ["O", 0.5584, 0.4747, 0.203], ["O", 0.6487, 0.8672, 0.6756], ["O", 0.3821, 0.4374, 0.4082], ["Mg", 0.4398, 0.0492, 0.4742], ["O", 0.3894, 0.1984, 0.4091], ["O", 0.9489, 0.4368, 0.9675], ["O", 0.8832, 0.737, 0.0254], ["O", 0.5622, 0.7159, 0.0904], ["Al", 0.8573, 0.8758, 0.9655], ["Al", 0.6666, 0.5482, 0.6934], ["O", 0.9957, 0.1738, 0.2172], ["O", 0.8583, 0.1073, 0.3745], ["O", 0.6913, 0.9944, 0.1891], ["O", 0.4474, 0.9032, 0.8203], ["O", 0.8765, 0.303, 0.7535], ["Al", 0.067, 0.4619, 0.2598], ["Al", 0.3086, 0.5405, 0.913], ["Mg", 0.2505, 0.8347, 0.858], ["Al", 0.9278, 0.8247, 0.4696], ["Al", 0.0947, 0.4866, 0.0248], ["O", 0.4734, 0.0049, 0.0364], ["Al", 0.4069, 0.0303, 0.9001], ["O", 0.2177, 0.8377, 0.4333], ["Al", 0.1334, 0.8972, 0.3112], ["Al", 0.7257, 0.1572, 0.4489], ["O", 0.9701, 0.872, 0.3295], ["O", 0.1723, 0.4055, 0.5587], ["Al", 0.7358, 0.768, 0.7616], ["O", 0.5859, 0.8181, 0.3425], ["Al", 0.7723, 0.4412, 0.4586], ["O", 0.6098, 0.3584, 0.9901], ["O", 0.3381, 0.6075, 0.1811], ["O", 0.3059, 0.4846, 0.7649], ["Al", 0.9865, 0.0796, 0.4746], ["O", 0.9197, 0.4679, 0.5245], ["Al", 0.2352, 0.7117, 0.107], ["O", 0.433, 0.0163, 0.2746], ["Al", 0.9933, 0.2179, 0.6982], ["O", 0.8652, 0.8633, 0.8084], ["Al", 0.7258, 0.7177, 0.0776], ["Al", 0.4863, 0.5855, 0.1262], ["O", 0.6952, 0.423, 0.5938], ["O", 0.4127, 0.6604, 0.3985], ["O", 0.0013, 0.7102, 0.549], ["O", 0.3569, 0.2906, 0.6262], ["Al", 0.3019, 0.3192, 0.4675], ["Al", 0.2352, 0.3688, 0.6924], ["O", 0.3505, 0.6841, 0.838], ["O", 0.5549, 0.2233, 0.1999], ["O", 0.3034, 0.7014, 0.6044], ["O", 0.7858, 0.716, 0.223], ["O", 0.1417, 0.2594, 0.7574], ["Al", 0.5842, 0.9627, 0.2911], ["Mg", 0.1521, 0.7817, 0.5932], ["O", 0.7862, 0.6507, 0.6676], ["O", 0.6017, 0.2719, 0.7569], ["O", 0.7477, 0.3024, 0.3863], ["Mg", 0.5179, 0.5324, 0.4696], ["Mg", 0.3364, 0.9581, 0.1353], ["O", 0.4376, 0.1789, 0.8599], ["Al", 0.1472, 0.1324, 0.8532], ["Al", 0.1513, 0.1554, 0.2896], ["Al", 0.6259, 0.5143, 0.9316], ["O", 0.99, 0.5283, 0.7481], ["O", 0.0007, 0.2176, 0.5482], ["O", 0.2499, 0.018, 0.8768], ["O", 0.6212, 0.0402, 0.4248], ["Mg", 0.9621, 0.726, 0.183], ["O", 0.1635, 0.2829, 0.3836], ["O", 0.6329, 0.6702, 0.8388], ["Al", 0.9334, 0.5912, 0.6204], ["Al", 0.5021, 0.9259, 0.6828], ["O", 0.6851, 0.5655, 0.4095], ["Al", 0.9834, 0.9303, 0.7242], ["Al", 0.6367, 0.0023, 0.0438], ["O", 0.1184, 0.8511, 0.7398], ["O", 0.1587, 0.5477, 0.3416], ["O", 0.2357, 0.4055, 0.9663], ["Mg", 0.6392, 0.8728, 0.5049], ["O", 0.2841, 0.2097, 0.1862], ["O", 0.1164, 0.0488, 0.4009], ["O", 0.7798, 0.7874, 0.4591], ["O", 0.9605, 0.3809, 0.3378], ["O", 0.9555, 0.952, 0.5663], ["O", 0.9772, 0.548, 0.1564], ["O", 0.7522, 0.1699, 0.5938], ["O", 0.4542, 0.8808, 0.5389], ["Al", 0.4631, 0.2079, 0.7084], ["Al", 0.4246, 0.1791, 0.2629], ["Al", 0.7315, 0.2917, 0.6771], ["Al", 0.3773, 0.6131, 0.7053], ["O", 0.7317, 0.5581, 0.04], ["O", 0.465, 0.5408, 0.9747], ["O", 0.4747, 0.0737, 0.643], ["O", 0.0124, 0.0785, 0.7729], ["O", 0.6958, 0.8668, 0.9864], ["O", 0.9198, 0.9742, 0.0638], ["O", 0.1761, 0.0089, 0.2031], ["Al", 0.6234, 0.3488, 0.1488], ["Al", 0.5916, 0.2322, 0.907], ["O", 0.5159, 0.5725, 0.6426], ["O", 0.3091, 0.8214, 0.0296], ["Al", 0.7032, 0.7092, 0.3465], ["Al", 0.3139, 0.5594, 0.3303], ["Al", 0.8921, 0.443, 0.8243], ["Al", 0.8735, 0.2634, 0.2791], ["Mg", 0.0508, 0.0759, 0.0893], ["Mg", 0.8668, 0.9931, 0.2305], ["O", 0.1255, 0.3863, 0.1445], ["O", 0.1357, 0.7756, 0.202]]}, "run_times": ["r²SCAN and HSE06 on the channel's crystal in our DFT code (8 atoms): 44 s on 16 vCPUs (Intel Xeon).", "melt and quench of the insulator on the channel with PET-MAD, 10 runs (260 atoms): 625 to 1,702 s each on 16 vCPUs (AMD EPYC, Intel Xeon).", "r²SCAN relaxation of the stack in our DFT code, 10 runs (260 atoms): 230 to 518 s each on 16 vCPUs (AMD EPYC, Intel Xeon).", "melt, quench and vibrations of the glass with PET-MAD, on its energy's gradient, 6 runs (120 atoms): 5,809 to 6,019 s each on 4 vCPUs (AMD EPYC).", "r²SCAN relaxation of the glass in our DFT code, 6 runs (120 atoms): 62 to 354 s each on 16 vCPUs (AMD EPYC, Intel Xeon).", "levels of the glass in our DFT code, once with HSE06 and twice with dielectric-dependent PBE0, 6 runs (120 atoms): 157 to 385 s each on 16 vCPUs (AMD EPYC, Intel Xeon)."]}